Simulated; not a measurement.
{"formula": "Cu2GeS3", "space_group": "Fdd2", "property": "electric field gradients and quadrupole couplings", "method": {"name": "r²SCAN", "program": "dft", "known_error": "In our tests on 74 crystals, 83 quadrupole couplings of various elements lay typically 10% from the measured ones, and within 25% four times in five, though small ones can be far off."}, "notes": ["The gradients are for atoms at rest. Vzz is the tensor's principal value of largest size. A coupling is the size of eQVzz/h, for the isotope's tabulated quadrupole moment Q (Stone, IAEA, INDC(NDS)-0833, 2021). A site's number counts its element's sites in the structure's order.", "The remaining notes are on the crystal's structure and ground state.", "r²SCAN puts Cu's and Ag's filled d levels too high, so such a compound's gap is typically 0.6 to 1.1 eV too narrow, and can close."], "values": {"sites": {"Cu1": {"Vzz_1e21_V_per_m2": 2.91, "asymmetry": 0.61, "Vzz_axis": "at 85° to its shortest bond (to S)", "isotope": "63Cu", "quadrupole_coupling_size_MHz": 15.5, "highest_NQR_line_MHz": 8.2}, "Cu2": {"Vzz_1e21_V_per_m2": -1.36, "asymmetry": 0.32, "Vzz_axis": "along c", "isotope": "63Cu", "quadrupole_coupling_size_MHz": 7.25, "highest_NQR_line_MHz": 3.68}, "Cu3": {"Vzz_1e21_V_per_m2": 3.59, "asymmetry": 0.41, "Vzz_axis": "at 64° to its shortest bond (to S)", "isotope": "63Cu", "quadrupole_coupling_size_MHz": 19.1, "highest_NQR_line_MHz": 9.82}, "Ge": {"Vzz_1e21_V_per_m2": -8.08, "asymmetry": 0.64, "isotope": "73Ge", "quadrupole_coupling_size_MHz": 38.3, "highest_NQR_line_MHz": 6.16}, "S1": {"Vzz_1e21_V_per_m2": 14.4, "asymmetry": 0.02, "isotope": "33S", "quadrupole_coupling_size_MHz": 24.2, "highest_NQR_line_MHz": 12.1}, "S2": {"Vzz_1e21_V_per_m2": -11.5, "asymmetry": 0.67, "isotope": "33S", "quadrupole_coupling_size_MHz": 19.4, "highest_NQR_line_MHz": 10.4}, "S3": {"Vzz_1e21_V_per_m2": 14.5, "asymmetry": 0.12, "isotope": "33S", "quadrupole_coupling_size_MHz": 24.3, "highest_NQR_line_MHz": 12.2}}}, "structure": {"cell": {"a": 7.46, "b": 22.419, "c": 10.493}, "sites": [["Cu", "8a", 0, 0, 0], ["Cu", "8a", 0, 0, 0.4964], ["Cu", "16b", 0.0048, 0.1687, 0.4957], ["Ge", "16b", 0.0166, 0.3321, 0.4968], ["S", "16b", 0.0001, 0.4159, 0.8758], ["S", "16b", -0.0018, 0.0827, 0.8687], ["S", "16b", 0.0027, 0.2474, 0.8731]], "relaxed_in": "r²SCAN", "starting_structure": "a calculated one from the Materials Project"}, "ground_state": {"method": "r²SCAN", "program": "dft", "energy_above_hull_meV_per_atom": 12, "magnetic_order": "none"}, "notes_on_the_results": {"notes": ["By Löwdin's projections, Cu1's d orbitals hold 9.78 electrons, and dxy + dx²−y² − (dxz + dyz)/2 − dz² is +0.02, with z along the axis of Vzz; Cu2's d orbitals hold 9.78 electrons, and dxy + dx²−y² − (dxz + dyz)/2 − dz² is −0.02, with z along the axis of Vzz; Cu3's d orbitals hold 9.78 electrons, and dxy + dx²−y² − (dxz + dyz)/2 − dz² is +0.03, with z along the axis of Vzz. These counts move charge from anions to cations, so they compare only between sites with like neighbours, and to about 0.03 electron. A positive imbalance makes Vzz more positive, but uneven p orbitals, which aren't counted, often outweigh it."]}, "run_times": {"this_property": ["r²SCAN single point with electric field gradients (24 atoms, 96 k-points): 21 s on 16 vCPUs (AMD EPYC).", "r²SCAN single point (24 atoms, 96 k-points): 33 s on 16 vCPUs (AMD EPYC).", "Together these used 14 vCPU-minutes."]}}